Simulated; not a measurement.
{"material": "ZnTe/InAs₀.₄₃₇₅P₀.₅₆₂₅ on GaSb(110)", "family": "junctions between semiconductors of different families", "design": {"substrate": "GaSb", "face": "110", "first": "ZnTe", "second": "InAs0.4375P0.5625"}, "junction": "ZnTe/InAs₀.₄₃₇₅P₀.₅₆₂₅ on GaSb(110)", "substrate": "GaSb", "face": "110", "method": "VASP. Each layer is strained to the substrate's lattice and relaxed in r²SCAN+rVV10. Its band edges are HSE06's, plus the shift that spin–orbit coupling gives the valence edge in r²SCAN. A superlattice of the two, relaxed in r²SCAN, lines them up. An alloy's conduction edge is the centre of its lowest unfolded valley. Its valence edge comes from the centre of its cell's three top levels, split again by the standard three-band formula, with its parents' calculated splitting under this strain and the cell's own strength of spin–orbit coupling.", "check_against_measurements": {"summary": "Against 14 measured junctions between families, the barrier for holes missed by 0.38 eV on average and by up to 0.75. Ten have germanium or its tin alloy as one side, six of them from one laboratory, and all ten steps came out too large in size. Only two join a III–V to a II–VI, and both came out about 0.2 eV too small. The other two, with silicon and copper chloride, came out 0.6 eV too small, and silicon-rich layers were left out of these rules after that was seen. Ten were measured on (001), where the offset depends on the interface's make-up, and all were calculated on (110). Barriers for electrons missed by 0.34 on average, their changes were no better than predicting none, and the gaps weren't scored.", "properties": {"barrier for holes": {"bar": "missed, with values 0.38 eV off on average against a bar of 0.34, though its error in a change is 0.17 where predicting no change has 0.49", "least_change_taken_as_resolved": "0.65 eV"}}, "failed": {"barrier for electrons": "an error in a change of 0.34 eV, against a bar of 0.17 and 0.33 for predicting no change"}}, "limits": "The atoms are at rest and the interfaces abrupt. Each layer is taken as coherent and uniform, whether or not it could be grown so. This method's gaps are mostly too small, by up to about 0.3 eV in cubic III–V compounds, 0.5 in cubic II–VI ones and 0.9 in ZnO, so it can close a narrow gap that is really open. Real interfaces between families mix and dope each other, which is left out. Against the centre of the top levels in cells of 256 atoms, in r²SCAN without spin–orbit coupling, an alloy's valence edge was mostly within 0.04 eV, but up to 0.12 too low in alloys of very unlike anions, whose highest, partly localised level lay up to 0.18 above it. The small cell also mixes the valleys, so the conduction edge can lie 0.3 eV above the cell's lowest level, and is then uncertain by about 0.1.", "definition": "A barrier is the step in energy that a carrier meets in passing from the first layer into the second, as the mean of the superlattice's two interfaces. For electrons it is the second layer's conduction edge less the first's, and for holes the first layer's valence edge less the second's.", "barriers_eV": {"HSE06": {"electrons": -1.44, "holes": -0.198}, "HSE06 with spin–orbit coupling": {"electrons": -1.44, "holes": 0.042}}, "alignment_as_calculated": "of type II, with electrons in the second layer and holes in the first, whose edges lie 0.51 eV apart (within the method's error of touching), though its smaller barrier is near enough to zero for the method's error to change the type", "first_layer": {"material": "ZnTe", "cell": "four atoms", "unstrained_a_by_Vegards_law_A": 6.087, "mean_strain_in_plane_percent": 0.36, "strain_along_growth_axis_percent": -0.27, "mean_tensile_stress_in_plane_GPa": 0.4, "mean_bond_lengths_A": {"Zn–Te": 2.64}, "band_gap_eV": {"HSE06": 2.219, "HSE06 with spin–orbit coupling": 1.953}, "HSE06_valleys_above_conduction_edge_eV": {"Γ": [0.0], "L": [0.4, 0.4, 0.45, 0.45], "Δ": [0.72, 0.72, 0.74], "X": [0.8, 0.8, 0.8]}, "r2SCAN_splitting_of_top_two_valence_bands_eV": 0.023, "structure_before_relaxing": {"cell_A": [[4.32, 0.0, 0.0], [0.0, 6.109, 0.0], [0.0, 0.0, 4.295]], "symbols": ["Zn", "Te", "Zn", "Te"], "positions_A": [[0.0, 0.0, 1.074], [0.0, 1.527, 3.221], [2.16, 3.054, 3.221], [2.16, 4.582, 1.074]]}, "structure_after_relaxing": {"cell_A": [[4.32, 0.0, 0.0], [0.0, 6.109, 0.0], [0.0, 0.0, 4.293]], "symbols": ["Zn", "Te", "Zn", "Te"], "positions_A": [[0.0, -0.002, 1.073], [-0.0, 1.529, 3.219], [2.16, 3.053, 3.219], [2.16, 4.583, 1.073]]}}, "second_layer": {"material": "InAs0.4375P0.5625", "cell": "one special quasirandom structure of 32 atoms", "unstrained_a_by_Vegards_law_A": 5.973, "mean_strain_in_plane_percent": 2.28, "strain_along_growth_axis_percent": -1.52, "mean_tensile_stress_in_plane_GPa": 2.8, "mean_bond_lengths_A": {"In–As": 2.651, "In–P": 2.585}, "band_gap_eV": {"HSE06": 0.581, "HSE06 with spin–orbit coupling": 0.555}, "HSE06_valleys_above_conduction_edge_eV": {"Γ": [0.0], "L": [0.93, 0.93, 1.23, 1.23], "X": [1.51, 1.51, 1.48], "Δ": [1.58, 1.58, 1.56]}, "splitting_of_top_two_valence_bands_from_its_parents_under_this_strain_eV": 0.198, "small_cells_own_highest_level_above_the_valence_edge_eV": 0.005, "structure_before_relaxing": {"cell_A": [[8.639, 0.0, 0.0], [0.0, 12.218, 0.0], [0.0, 0.0, 8.334]], "symbols": ["In", "As", "In", "As", "In", "P", "In", "P", "In", "As", "In", "As", "In", "P", "In", "As", "In", "P", "In", "P", "In", "P", "In", "P", "In", "As", "In", "As", "In", "P", "In", "P"], "positions_A": [[0.0, 0.0, 1.042], [0.0, 1.527, 3.125], [2.16, 3.054, 3.125], [2.16, 4.582, 1.042], [0.0, 0.0, 5.209], [0.0, 1.527, 7.292], [2.16, 3.054, 7.292], [2.16, 4.582, 5.209], [0.0, 6.109, 1.042], [0.0, 7.636, 3.125], [2.16, 9.164, 3.125], [2.16, 10.691, 1.042], [0.0, 6.109, 5.209], [0.0, 7.636, 7.292], [2.16, 9.164, 7.292], [2.16, 10.691, 5.209], [4.32, 0.0, 1.042], [4.32, 1.527, 3.125], [6.48, 3.054, 3.125], [6.48, 4.582, 1.042], [4.32, 0.0, 5.209], [4.32, 1.527, 7.292], [6.48, 3.054, 7.292], [6.48, 4.582, 5.209], [4.32, 6.109, 1.042], [4.32, 7.636, 3.125], [6.48, 9.164, 3.125], [6.48, 10.691, 1.042], [4.32, 6.109, 5.209], [4.32, 7.636, 7.292], [6.48, 9.164, 7.292], [6.48, 10.691, 5.209]]}, "structure_after_relaxing": {"cell_A": [[8.639, 0.0, 0.0], [0.0, 12.218, 0.0], [0.0, 0.0, 8.319]], "symbols": ["In", "As", "In", "As", "In", "P", "In", "P", "In", "As", "In", "As", "In", "P", "In", "As", "In", "P", "In", "P", "In", "P", "In", "P", "In", "As", "In", "As", "In", "P", "In", "P"], "positions_A": [[-0.001, 0.031, 0.992], [-0.013, 1.572, 3.134], [2.205, 3.048, 3.167], [2.165, 4.59, 1.021], [-0.05, -0.017, 5.245], [-0.015, 1.572, 7.261], [2.16, 2.994, 7.236], [2.167, 4.586, 5.223], [-0.052, 6.078, 0.998], [-0.016, 7.629, 3.134], [2.16, 9.148, 3.121], [2.17, 10.721, 1.011], [-0.001, 6.031, 5.239], [-0.015, 7.625, 7.262], [2.165, 9.059, 7.274], [2.168, 10.725, 5.225], [4.322, 0.07, 1.032], [4.336, 1.568, 3.136], [6.438, 3.094, 3.122], [6.472, 4.583, 1.018], [4.369, 0.022, 5.209], [4.334, 1.572, 7.264], [6.478, 3.039, 7.275], [6.473, 4.586, 5.22], [4.37, 6.087, 0.991], [4.335, 7.628, 3.134], [6.479, 9.196, 3.168], [6.471, 10.72, 1.016], [4.321, 6.04, 5.246], [4.335, 7.628, 7.262], [6.473, 9.107, 7.234], [6.47, 10.72, 5.228]]}}, "superlattice_before_relaxing": {"cell_A": [[8.639, 0.0, 0.0], [0.0, 12.218, 0.0], [0.0, 0.0, 33.808]], "symbols": ["Zn", "Te", "Zn", "Te", "Zn", "Te", "Zn", "Te", "Zn", "Te", "Zn", "Te", "Zn", "Te", "Zn", "Te", "Zn", "Te", "Zn", "Te", "Zn", "Te", "Zn", "Te", "Zn", "Te", "Zn", "Te", "Zn", "Te", "Zn", "Te", "Zn", "Te", "Zn", "Te", "Zn", "Te", "Zn", "Te", "Zn", "Te", "Zn", "Te", "Zn", "Te", "Zn", "Te", "Zn", "Te", "Zn", "Te", "Zn", "Te", "Zn", "Te", "Zn", "Te", "Zn", "Te", "Zn", "Te", "Zn", "Te", "In", "As", "In", "As", "In", "P", "In", "P", "In", "As", "In", "As", "In", "P", "In", "As", "In", "P", "In", "P", "In", "P", "In", "P", "In", "As", "In", "As", "In", "P", "In", "P", "In", "As", "In", "As", "In", "P", "In", "P", "In", "As", "In", "As", "In", "P", "In", "As", "In", "P", "In", "P", "In", "P", "In", "P", "In", "As", "In", "As", "In", "P", "In", "P"], "positions_A": [[0.0, 12.216, 1.073], [0.0, 1.529, 3.219], [2.16, 3.053, 3.219], [2.16, 4.583, 1.073], [0.0, 12.216, 5.366], [0.0, 1.529, 7.512], [2.16, 3.053, 7.512], [2.16, 4.583, 5.366], [0.0, 12.216, 9.658], [0.0, 1.529, 11.804], [2.16, 3.053, 11.804], [2.16, 4.583, 9.658], [0.0, 12.216, 13.951], [0.0, 1.529, 16.097], [2.16, 3.053, 16.097], [2.16, 4.583, 13.951], [0.0, 6.107, 1.073], [0.0, 7.638, 3.219], [2.16, 9.162, 3.219], [2.16, 10.692, 1.073], [0.0, 6.107, 5.366], [0.0, 7.638, 7.512], [2.16, 9.162, 7.512], [2.16, 10.692, 5.366], [0.0, 6.107, 9.658], [0.0, 7.638, 11.804], [2.16, 9.162, 11.804], [2.16, 10.692, 9.658], [0.0, 6.107, 13.951], [0.0, 7.638, 16.097], [2.16, 9.162, 16.097], [2.16, 10.692, 13.951], [4.32, 12.216, 1.073], [4.32, 1.529, 3.219], [6.48, 3.053, 3.219], [6.48, 4.583, 1.073], [4.32, 12.216, 5.366], [4.32, 1.529, 7.512], [6.48, 3.053, 7.512], [6.48, 4.583, 5.366], [4.32, 12.216, 9.658], [4.32, 1.529, 11.804], [6.48, 3.053, 11.804], [6.48, 4.583, 9.658], [4.32, 12.216, 13.951], [4.32, 1.529, 16.097], [6.48, 3.053, 16.097], [6.48, 4.583, 13.951], [4.32, 6.107, 1.073], [4.32, 7.638, 3.219], [6.48, 9.162, 3.219], [6.48, 10.692, 1.073], [4.32, 6.107, 5.366], [4.32, 7.638, 7.512], [6.48, 9.162, 7.512], [6.48, 10.692, 5.366], [4.32, 6.107, 9.658], [4.32, 7.638, 11.804], [6.48, 9.162, 11.804], [6.48, 10.692, 9.658], [4.32, 6.107, 13.951], [4.32, 7.638, 16.097], [6.48, 9.162, 16.097], [6.48, 10.692, 13.951], [8.639, 0.031, 18.162], [8.626, 1.572, 20.304], [2.205, 3.048, 20.337], [2.165, 4.59, 18.191], [8.589, 12.201, 22.415], [8.625, 1.572, 24.432], [2.16, 2.994, 24.406], [2.167, 4.586, 22.393], [8.588, 6.078, 18.168], [8.623, 7.629, 20.304], [2.16, 9.148, 20.291], [2.17, 10.721, 18.182], [8.638, 6.031, 22.409], [8.624, 7.625, 24.432], [2.165, 9.059, 24.445], [2.168, 10.725, 22.395], [4.322, 0.07, 18.202], [4.336, 1.568, 20.306], [6.438, 3.094, 20.292], [6.472, 4.583, 18.188], [4.369, 0.022, 22.379], [4.334, 1.572, 24.434], [6.478, 3.039, 24.445], [6.473, 4.586, 22.39], [4.37, 6.087, 18.161], [4.335, 7.628, 20.304], [6.479, 9.196, 20.338], [6.471, 10.72, 18.186], [4.321, 6.04, 22.416], [4.335, 7.628, 24.432], [6.473, 9.107, 24.404], [6.47, 10.72, 22.398], [8.639, 0.031, 26.48], [8.626, 1.572, 28.623], [2.205, 3.048, 28.656], [2.165, 4.59, 26.51], [8.589, 12.201, 30.734], [8.625, 1.572, 32.75], [2.16, 2.994, 32.725], [2.167, 4.586, 30.712], [8.588, 6.078, 26.486], [8.623, 7.629, 28.623], [2.16, 9.148, 28.609], [2.17, 10.721, 26.5], [8.638, 6.031, 30.728], [8.624, 7.625, 32.751], [2.165, 9.059, 32.763], [2.168, 10.725, 30.714], [4.322, 0.07, 26.521], [4.336, 1.568, 28.625], [6.438, 3.094, 28.611], [6.472, 4.583, 26.507], [4.369, 0.022, 30.698], [4.334, 1.572, 32.753], [6.478, 3.039, 32.764], [6.473, 4.586, 30.709], [4.37, 6.087, 26.48], [4.335, 7.628, 28.623], [6.479, 9.196, 28.657], [6.471, 10.72, 26.504], [4.321, 6.04, 30.735], [4.335, 7.628, 32.751], [6.473, 9.107, 32.723], [6.47, 10.72, 30.717]]}, "superlattice_after_relaxing": {"cell_A": [[8.639, 0.0, 0.0], [0.0, 12.218, 0.0], [0.0, 0.0, 33.808]], "symbols": ["Zn", "Te", "Zn", "Te", "Zn", "Te", "Zn", "Te", "Zn", "Te", "Zn", "Te", "Zn", "Te", "Zn", "Te", "Zn", "Te", "Zn", "Te", "Zn", "Te", "Zn", "Te", "Zn", "Te", "Zn", "Te", "Zn", "Te", "Zn", "Te", "Zn", "Te", "Zn", "Te", "Zn", "Te", "Zn", "Te", "Zn", "Te", "Zn", "Te", "Zn", "Te", "Zn", "Te", "Zn", "Te", "Zn", "Te", "Zn", "Te", "Zn", "Te", "Zn", "Te", "Zn", "Te", "Zn", "Te", "Zn", "Te", "In", "As", "In", "As", "In", "P", "In", "P", "In", "As", "In", "As", "In", "P", "In", "As", "In", "P", "In", "P", "In", "P", "In", "P", "In", "As", "In", "As", "In", "P", "In", "P", "In", "As", "In", "As", "In", "P", "In", "P", "In", "As", "In", "As", "In", "P", "In", "As", "In", "P", "In", "P", "In", "P", "In", "P", "In", "As", "In", "As", "In", "P", "In", "P"], "positions_A": [[-0.001, 12.357, 0.934], [0.001, 1.579, 3.179], [2.161, 3.105, 3.224], [2.158, 4.674, 1.095], [-0.001, 12.278, 5.334], [-0.001, 1.594, 7.484], [2.16, 3.113, 7.5], [2.16, 4.648, 5.356], [-0.001, 12.277, 9.629], [-0.0, 1.594, 11.773], [2.16, 3.114, 11.795], [2.16, 4.646, 9.645], [-0.007, 12.27, 13.908], [-0.014, 1.628, 16.027], [2.16, 3.155, 16.145], [2.159, 4.641, 13.942], [-0.006, 6.249, 0.937], [0.0, 7.693, 3.177], [2.16, 9.218, 3.235], [2.159, 10.778, 1.103], [-0.001, 6.168, 5.33], [-0.001, 7.699, 7.484], [2.16, 9.219, 7.504], [2.16, 10.759, 5.365], [-0.001, 6.166, 9.631], [0.0, 7.703, 11.774], [2.16, 9.226, 11.794], [2.16, 10.758, 9.645], [-0.004, 6.157, 13.907], [-0.005, 7.713, 16.044], [2.163, 9.27, 16.144], [2.157, 10.752, 13.943], [4.321, 12.352, 0.911], [4.318, 1.575, 3.163], [6.479, 3.098, 3.228], [6.481, 4.669, 1.102], [4.32, 12.28, 5.326], [4.32, 1.593, 7.482], [6.479, 3.115, 7.506], [6.479, 4.646, 5.359], [4.32, 12.279, 9.631], [4.32, 1.593, 11.781], [6.48, 3.114, 11.809], [6.479, 4.646, 9.655], [4.325, 12.266, 13.918], [4.333, 1.625, 16.043], [6.478, 3.207, 16.225], [6.481, 4.634, 13.967], [4.325, 6.242, 0.945], [4.319, 7.693, 3.18], [6.479, 9.215, 3.226], [6.481, 10.777, 1.091], [4.32, 6.168, 5.332], [4.32, 7.7, 7.484], [6.48, 9.221, 7.499], [6.479, 10.758, 5.357], [4.32, 6.166, 9.629], [4.319, 7.703, 11.771], [6.48, 9.222, 11.791], [6.479, 10.757, 9.644], [4.324, 6.151, 13.898], [4.324, 7.714, 16.024], [6.476, 9.274, 16.154], [6.48, 10.744, 13.943], [8.64, -0.101, 18.299], [8.627, 1.528, 20.351], [2.206, 2.999, 20.326], [2.168, 4.5, 18.156], [8.591, 12.139, 22.45], [8.626, 1.507, 24.464], [2.16, 2.934, 24.416], [2.167, 4.524, 22.4], [8.595, 5.942, 18.296], [8.623, 7.581, 20.344], [2.16, 9.093, 20.254], [2.173, 10.647, 18.134], [8.639, 5.974, 22.443], [8.625, 7.566, 24.463], [2.165, 9.002, 24.445], [2.167, 10.655, 22.384], [4.321, -0.059, 18.351], [4.336, 1.521, 20.363], [6.437, 3.04, 20.285], [6.47, 4.506, 18.169], [4.368, -0.044, 22.422], [4.333, 1.509, 24.466], [6.479, 2.977, 24.451], [6.474, 4.526, 22.396], [4.363, 5.962, 18.279], [4.336, 7.58, 20.343], [6.479, 9.145, 20.32], [6.467, 10.644, 18.156], [4.321, 5.981, 22.449], [4.334, 7.568, 24.463], [6.474, 9.046, 24.413], [6.471, 10.654, 22.402], [8.64, -0.03, 26.516], [8.625, 1.506, 28.663], [2.204, 2.987, 28.664], [2.165, 4.529, 26.522], [8.592, 12.14, 30.786], [8.632, 1.475, 32.826], [2.159, 2.874, 32.675], [2.168, 4.525, 30.726], [8.588, 6.02, 26.518], [8.622, 7.558, 28.662], [2.16, 9.078, 28.615], [2.17, 10.656, 26.51], [8.639, 5.97, 30.784], [8.63, 7.557, 32.809], [2.163, 8.952, 32.704], [2.168, 10.667, 30.714], [4.322, 0.006, 26.551], [4.337, 1.505, 28.651], [6.439, 3.034, 28.609], [6.473, 4.523, 26.511], [4.366, -0.038, 30.731], [4.327, 1.475, 32.803], [6.48, 2.888, 32.673], [6.472, 4.526, 30.709], [4.369, 6.028, 26.513], [4.337, 7.558, 28.666], [6.479, 9.132, 28.665], [6.472, 10.657, 26.516], [4.321, 5.983, 30.799], [4.329, 7.557, 32.825], [6.476, 8.987, 32.668], [6.47, 10.66, 30.725]]}, "run_times": ["r²SCAN+rVV10 relaxation of a strained layer in VASP, 2 runs (4 to 32 atoms): 107 to 1,965 s each on 16 vCPUs (AMD EPYC).", "r²SCAN and HSE06 levels of a strained layer in VASP, 2 runs (4 to 32 atoms): 111 to 2,880 s each on 16 vCPUs (AMD EPYC).", "r²SCAN levels of a strained layer, without and with spin–orbit coupling, in VASP, 2 runs (4 to 32 atoms): 85 to 509 s each on 16 vCPUs (AMD EPYC, Intel Xeon).", "r²SCAN relaxation of the superlattice in VASP (128 atoms): 3,903 s on 60 vCPUs (AMD EPYC)."]}